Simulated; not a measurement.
{"formula": "HfMn3B2", "space_group": "P6/mmm", "property": "magnetic ground state among collinear orders", "method": {"name": "r²SCAN", "program": "dft", "known_error": "On metals of V to Ni other than oxides and halides in our tests, it told rightly whether a magnet has a net moment or is an antiferromagnet in 82 of 96, made strong magnets' net moments 14% too large on average, and gave moments to 13 of 22 that have no magnetic order. Its competing phases and elements may have used any of our builds. Put on one zero, their energies agreed within 0.13 meV per atom in nine of ten, but about one magnetic run in fifty ended in another state."}, "notes": ["The moments are spins alone, and a site's is that within a sphere whose radius is about 0.4 of its atom's shortest bond.", "The values with spin–orbit coupling rest on a further run, with no atom moved and the spins started along c. All the others leave it out.", "Moments that are too large can reverse the polarisation's sign, as they do in iron.", "In our tests r²SCAN made most magnetic metals' net moments too large, a few by over half. A weak moment can be several times too large, and even a large one may not be real."], "caution": "Some of these results are doubtful; see the notes after them.", "structure": {"cell": {"a": 5.006, "c": 3.094}, "sites": [["Hf", "1a", 0, 0, 0], ["Mn", "3g", 0.5, 0, 0.5], ["B", "2c", "1/3", "2/3", 0]], "relaxed_in": "r²SCAN", "starting_structure": "a calculated one from the Alexandria database"}, "values": {"magnetic_order": "ferromagnetic", "kind_of_order_is_decided_in_this_method": true, "net_moment_μB_per_formula_unit": 5.75, "magnetisation_T": 1.0, "site_moments_μB": {"Hf": -0.3, "Mn": 2.05, "B": -0.16}, "spin_polarisation_at_fermi_level_percent": -37, "with_spin_orbit": {"sizes_of_spin_moments_μB": {"Hf": 0.3, "Mn": 2.01, "B": 0.16}, "net_spin_moment_μB_per_formula_unit": 5.63}, "without_it_on_the_same_k_points": {"sizes_of_spin_moments_μB": {"Hf": 0.3, "Mn": 2.01, "B": 0.16}, "net_spin_moment_μB_per_formula_unit": 5.63}, "list_of_orders": [{"order": "parallel spins", "energy_meV_per_magnetic_atom": 0}, {"order": "spins opposed in none of the Mn–Mn pairs at 2.50 Å and half at 3.09 Å", "energy_meV_per_magnetic_atom": 32}, {"order": "spins opposed in none of the Mn–Mn pairs at 2.50 Å and all at 3.09 Å", "energy_meV_per_magnetic_atom": 38}, {"order": "spins opposed in 1/3 of the Mn–Mn pairs at 2.50 Å and none at 3.09 Å", "energy_meV_per_magnetic_atom": 72}]}, "ground_state": {"method": "r²SCAN", "program": "dft", "energy_above_hull_meV_per_atom": 158}, "notes_on_the_results": {"notes": ["By their coarse meshes of k-points, the list's energies can be several meV off.", "The polarisation is averaged over about 0.1 eV, and is negative since it favours the minority spin.", "The opposed moments on Hf are too small to count in the order's name, and over 0.5 μB they would make it ferrimagnetic.", "This is the lowest state found from 15 collinear starts. The list's distances and energies, per Mn, are from rougher runs with fewer k-points, on the structure relaxed from parallel spins. With the two compared states relaxed and with the full k-points, the best other state (spins opposed in none of the pairs at 2.50 Å and all at 3.09 Å) lies 22 meV per Mn higher. The list leaves out further states, from +119 up.", "The best other state, which lay at +38 meV per Mn in the rougher runs, has relaxed into a structure that differs from the ground state's by a strain of up to 3.2%. A start with parallel spins that is relaxed from there reaches no clearly lower form."]}}